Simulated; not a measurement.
{"formula": "Sr2Sn3O8", "space_group": "P6_3mc", "property": "spin–orbit splittings at the band edges", "method": {"name": "r²SCAN with spin–orbit coupling", "program": "dft", "known_error": "In our tests on 11 semiconductors with no atom heavier than tellurium, r²SCAN's split-off energies were typically 5% under the measured ones (in Carrier and Wei, arXiv:cond-mat/0403409), while its gaps are usually too narrow, and its spin splittings have had only one test against measurement (Sakano et al., arXiv:1205.3005)."}, "notes": ["The bands, and so the gap, were made self-consistent with spin–orbit coupling, with no atom moved.", "Coordinates of k are in the reciprocal axes of the conventional cell.", "The remaining notes are on the crystal's structure and ground state.", "The gap in r²SCAN is typically 20 to 30% too narrow, by our tests."], "caution": "The crystal's structure or ground state is in some doubt; see the notes after the results.", "values": {"r²SCAN_gap_without_the_coupling_eV": 2.57, "r²SCAN_gap_with_the_coupling_eV": 2.57, "valence_top_at": "near k = (0.25, 0.25, 0)", "conduction_bottom_at": "Γ", "valence_spin_splitting_meV": 2, "conduction_spin_splitting_meV": 0, "conduction_spin_splitting_coefficient_α_eV_Å": "under 0.05"}, "structure": {"cell": {"a": 6.429, "c": 11.265}, "sites": [["Sr", "2b", "1/3", "2/3", 0], ["Sr", "2b", "1/3", "2/3", 0.3971], ["Sn", "6c", 0.1644, 0.8356, 0.6816], ["O", "2a", 0, 0, 0.083], ["O", "2b", "1/3", "2/3", 0.7815], ["O", "6c", 0.1568, 0.8432, 0.2706], ["O", "6c", 0.4758, 0.5242, 0.5818]], "relaxed_in": "r²SCAN", "starting_structure": "a calculated one from the Alexandria database"}, "ground_state": {"method": "r²SCAN", "program": "dft", "energy_above_hull_meV_per_atom": 126, "magnetic_order": "none"}, "notes_on_the_results": {"notes": ["Without the coupling, neither edge is a threefold level that lies clear of the other bands, so no split-off energy is given.", "Spins at the valence edge: the band's two branches lie 1.9 meV apart. The edge is a valley away from the k-points at which time reversal makes them meet, so it has no linear coefficient.", "Spins at the conduction edge: the band's two branches lie within 1 meV of each other. Near Γ they have no splitting that is linear in k, or one with a coefficient under 0.05 eV Å. The fit gives about 0.006, which is too small to be resolved here.", "The remaining notes are on the crystal's structure and ground state.", "Another structure of this formula, one built by analogy in space group C2/m, lies 106 meV per atom below the crystal."]}, "run_times": {"this_property": ["r²SCAN+SOC single point with band energies (26 atoms, 32 k-points, with a search for the band edges over many further k-points): 67 s on 16 vCPUs (AMD EPYC)."]}}